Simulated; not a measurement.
{"series": "Selective deposition: a molecule's loss from a layer of BuPO₃H₂ [butylphosphonic acid] on bare cubic TaN(100), distorted, by each co-reactant", "what_changes": "the co-reactant", "about": "These values are gathered from the members' own records, and the series may have further members that aren't given here. A pair of members is compared in the methods that have both. The methods disagree on it if two put it in opposite orders, each by more than any stated margin, and it's otherwise too close to tell if one is within that margin. Signs are counted likewise. A percentage is null where the mean size is within the margin. Agreement between methods doesn't show that they're right.", "quantities": [{"quantity": "the energy of the fastest reaction's top, from the reactants, in eV", "methods_and_checks": ["Each member is the first loss from one small, full layer, of a molecule from its better-held half (or of the nearest pairs, for a disulfide). A molecule's going back as it came is left out of the losses by heat. Which sorts were searched depends on what lies near those molecules, such as a proton of the face's, so a difference between members may be their packings' doing. A lower path, or another reaction altogether, may exist. Plane-wave PAW DFT on slabs in the DFT code. Learned potentials proposed the structures, r²SCAN+rVV10 converged them, and any other method is a single point on those. Energies have no zero-point terms. The fastest of the searched reactions is taken for each member, by transition-state theory at 250 °C and 10 Pa, so its sort can change along the series. No rate can exceed the gas's collisions with a site. A star marks what is bound to the surface, and an amorphous face is one small patch, whose sites may not be typical. A product can fall back until its by-product leaves, or until a further step uses it up, which is assumed to take a second. An H atom that splits off an arriving molecule on a metal is assumed not to return. This method's transition states missed our check against measurements: r²SCAN+rVV10 put 18 of 19, mostly of small molecules on silicon and metals, lower against the gas than experiments do, and was off by 0.38 eV on average (76% of their mean size, or 3.7 decades in a rate at 250 °C), and rev-vdW-DF2 by 0.30 eV (59%). A second check judged r²SCAN+rVV10's mean errors by pass marks that we fixed beforehand. Its measurements are mostly of small molecules, and its desorptions mostly of weakly bound ones, near 200 K. The 55 free-energy barriers to desorption from metals were 22% off, mostly too high, which passes, but is no better than guessing one value for all (rev-vdW-DF2 was 30% off, mostly too low, and misses). Without Au and Ag r²SCAN+rVV10's error is 32%, which would miss. The 31 on bare oxides and graphite were 18% off, which passes (rev-vdW-DF2 was 29% off, and misses). The 20 prefactors of desorption were 1.5 decades off, mostly too high, which only just passes, but is no better than guessing one value for all. The 16 free-energy barriers to a first reaction on metals were 26% off, mostly too low, which misses (rev-vdW-DF2 was 26% off, mostly too low, and misses). The 14 free-energy barriers to a layer's decomposition on metals were 51% off, mostly too high, which misses, and is no better than guessing one value for all (rev-vdW-DF2 was 50% off, and misses). The worst was four times too high, in a perfect layer that left its fragments no free site, and 3 more layers gave no value. The 10 chances that a precursor reacts at a collision were 4.2 decades off, too high in 8, which misses, and is no better than guessing one value for all (rev-vdW-DF2 was 4.0 decades off, too high in 8, and misses). About half of those references are our estimates from the dose that saturates a face, whereas the calculation is for its best site. The 12 chances that H₂ or CH₄ reacts at a collision with a metal were 1.6 decades off, too high in 12, which passes (rev-vdW-DF2 was 1.0 decades off, too high in 10, and passes). The 43 full layers' densities were 27% off, which misses. On metals the outcome was right for 42 of 43 molecules that react on heating, and 18 of 27 that leave whole, which misses. Another 5 of its slowest cases hadn't ended. No rate was checked for a precursor of Mo, Ru or Hf, on a native oxide, or for any precursor on a layer. These are calculated steps on ideal slabs, and no forecast of whether or where a film grows, even where the methods agree. A rule that we built on such steps called 22 of 50 published cases of selective deposition rightly (44%), where always saying “no selectivity” gets 25. Our TaN(100) has only three planes, which may be too few. "], "members": [{"member": "H₂ [hydrogen]", "note": "C₄H₁₀O₃P* + H₂ → BuPO₃H₂ + H*. Its top is the highest structure on the lowest way through all that DFT's search calculated, and may be no true saddle. In r²SCAN+rVV10 its products lie 2.01 eV above that top, which can matter more to its rate.", "r²SCAN+rVV10": 1.57, "rev-vdW-DF2": 1.52, "optB88-vdW": 1.53}, {"member": "H₂O [water]", "note": "C₄H₁₀O₃P* + H₂O → BuPO₃H₂ + OH*. Bonds other than its own changed too, and the energies include that. In r²SCAN+rVV10 its products lie 2.46 eV above that top, which can matter more to its rate. At the end of the path of C₄H₁₀O₃P* + H₂O → BuPO₃H₂ + OH*, what should leave has given a proton back to the co-reactant. So that state isn't the equation's products, and no energy is given for those on the surface. ", "r²SCAN+rVV10": 0.14, "rev-vdW-DF2": 0.34, "optB88-vdW": 0.27}], "agreement": {"margin": 0.03, "all methods": {"on_each_member's_sign": {"agree": 2, "disagree": 0}, "on_each_pair's_order": {"agree": 1, "disagree": 0}}, "rev-vdW-DF2 against r²SCAN+rVV10": {"on_each_member's_sign": {"agree": 2, "disagree": 0}, "on_each_pair's_order": {"agree": 1, "disagree": 0}, "mean_difference": 0.075, "mean_absolute_difference_as_percent_of_the_mean_size": 14.6, "mean_absolute_difference_in_changes_between_members_as_percent_of_their_mean_size": 17.5}, "optB88-vdW against r²SCAN+rVV10": {"on_each_member's_sign": {"agree": 2, "disagree": 0}, "on_each_pair's_order": {"agree": 1, "disagree": 0}, "mean_difference": 0.045, "mean_absolute_difference_as_percent_of_the_mean_size": 9.9, "mean_absolute_difference_in_changes_between_members_as_percent_of_their_mean_size": 11.9}}}, {"quantity": "the fastest reaction's effective free-energy barrier G at 250 °C and 10 Pa, in eV, such that its rate for a site is (kT/h) exp(−G/kT)", "methods_and_checks": ["Each member is the first loss from one small, full layer, of a molecule from its better-held half (or of the nearest pairs, for a disulfide). A molecule's going back as it came is left out of the losses by heat. Which sorts were searched depends on what lies near those molecules, such as a proton of the face's, so a difference between members may be their packings' doing. A lower path, or another reaction altogether, may exist. Plane-wave PAW DFT on slabs in the DFT code. Learned potentials proposed the structures, r²SCAN+rVV10 converged them, and any other method is a single point on those. Energies have no zero-point terms. The fastest of the searched reactions is taken for each member, by transition-state theory at 250 °C and 10 Pa, so its sort can change along the series. No rate can exceed the gas's collisions with a site. A star marks what is bound to the surface, and an amorphous face is one small patch, whose sites may not be typical. A product can fall back until its by-product leaves, or until a further step uses it up, which is assumed to take a second. An H atom that splits off an arriving molecule on a metal is assumed not to return. This method's transition states missed our check against measurements: r²SCAN+rVV10 put 18 of 19, mostly of small molecules on silicon and metals, lower against the gas than experiments do, and was off by 0.38 eV on average (76% of their mean size, or 3.7 decades in a rate at 250 °C), and rev-vdW-DF2 by 0.30 eV (59%). A second check judged r²SCAN+rVV10's mean errors by pass marks that we fixed beforehand. Its measurements are mostly of small molecules, and its desorptions mostly of weakly bound ones, near 200 K. The 55 free-energy barriers to desorption from metals were 22% off, mostly too high, which passes, but is no better than guessing one value for all (rev-vdW-DF2 was 30% off, mostly too low, and misses). Without Au and Ag r²SCAN+rVV10's error is 32%, which would miss. The 31 on bare oxides and graphite were 18% off, which passes (rev-vdW-DF2 was 29% off, and misses). The 20 prefactors of desorption were 1.5 decades off, mostly too high, which only just passes, but is no better than guessing one value for all. The 16 free-energy barriers to a first reaction on metals were 26% off, mostly too low, which misses (rev-vdW-DF2 was 26% off, mostly too low, and misses). The 14 free-energy barriers to a layer's decomposition on metals were 51% off, mostly too high, which misses, and is no better than guessing one value for all (rev-vdW-DF2 was 50% off, and misses). The worst was four times too high, in a perfect layer that left its fragments no free site, and 3 more layers gave no value. The 10 chances that a precursor reacts at a collision were 4.2 decades off, too high in 8, which misses, and is no better than guessing one value for all (rev-vdW-DF2 was 4.0 decades off, too high in 8, and misses). About half of those references are our estimates from the dose that saturates a face, whereas the calculation is for its best site. The 12 chances that H₂ or CH₄ reacts at a collision with a metal were 1.6 decades off, too high in 12, which passes (rev-vdW-DF2 was 1.0 decades off, too high in 10, and passes). The 43 full layers' densities were 27% off, which misses. On metals the outcome was right for 42 of 43 molecules that react on heating, and 18 of 27 that leave whole, which misses. Another 5 of its slowest cases hadn't ended. No rate was checked for a precursor of Mo, Ru or Hf, on a native oxide, or for any precursor on a layer. These are calculated steps on ideal slabs, and no forecast of whether or where a film grows, even where the methods agree. A rule that we built on such steps called 22 of 50 published cases of selective deposition rightly (44%), where always saying “no selectivity” gets 25. Our TaN(100) has only three planes, which may be too few. "], "members": [{"member": "H₂ [hydrogen]", "note": "C₄H₁₀O₃P* + H₂ → BuPO₃H₂ + H*. Its top is the highest structure on the lowest way through all that DFT's search calculated, and may be no true saddle. In r²SCAN+rVV10 its products lie 2.01 eV above that top, which can matter more to its rate. In r²SCAN+rVV10 that rate is 10^-24.2 s⁻¹.", "r²SCAN+rVV10": 3.86, "rev-vdW-DF2": 3.49, "optB88-vdW": 3.85}, {"member": "H₂O [water]", "note": "C₄H₁₀O₃P* + H₂O → BuPO₃H₂ + OH*. Bonds other than its own changed too, and the energies include that. In r²SCAN+rVV10 its products lie 2.46 eV above that top, which can matter more to its rate. In r²SCAN+rVV10 that rate is 10^-15.1 s⁻¹. At the end of the path of C₄H₁₀O₃P* + H₂O → BuPO₃H₂ + OH*, what should leave has given a proton back to the co-reactant. So that state isn't the equation's products, and no energy is given for those on the surface. ", "r²SCAN+rVV10": 2.92, "rev-vdW-DF2": 2.77, "optB88-vdW": 3.05}], "agreement": {"margin": 0.05, "all methods": {"on_each_member's_sign": {"agree": 2, "disagree": 0}, "on_each_pair's_order": {"agree": 1, "disagree": 0}}, "rev-vdW-DF2 against r²SCAN+rVV10": {"on_each_member's_sign": {"agree": 2, "disagree": 0}, "on_each_pair's_order": {"agree": 1, "disagree": 0}, "mean_difference": -0.26, "mean_absolute_difference_as_percent_of_the_mean_size": 7.7, "mean_absolute_difference_in_changes_between_members_as_percent_of_their_mean_size": 23.4}, "optB88-vdW against r²SCAN+rVV10": {"on_each_member's_sign": {"agree": 2, "disagree": 0}, "on_each_pair's_order": {"agree": 1, "disagree": 0}, "mean_difference": 0.06, "mean_absolute_difference_as_percent_of_the_mean_size": 2.1, "mean_absolute_difference_in_changes_between_members_as_percent_of_their_mean_size": 14.9}}}]}